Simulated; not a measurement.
{"formula": "MnSb2F12", "space_group": "P-1", "property": "infrared spectrum", "method": {"name": "PBEsol+U (U = 3.9 eV on Mn), from the harmonic vibrations at Γ and the Born charges", "program": "dft", "known_error": "In our tests of r²SCAN on 200 measured infrared and Raman lines of 41 crystals, half of the frequencies were within 1.6% and nine in ten within 7%, soft ones worst, but no intensity was compared with a measurement; none of those tests was in PBEsol+U."}, "notes": ["By symmetry, the optical modes are 21Ag, seen in Raman spectra alone; and 21Au, seen in infrared spectra alone.", "The lines are at their harmonic, transverse frequencies. Stability away from Γ wasn't calculated. Only some are described one by one, mostly the strongest. Intensities are areas, averaged over directions and for a mole of the formula as it's written. A relative one has the largest as 100, and is null where symmetry forbids the line. Only the main shares of the kinetic energy are given. A line with no motion named may still stretch bonds.", "The values leave out spin–orbit coupling.", "The remaining notes are on the crystal's structure and ground state.", "In our tests on five chlorides and bromides, the gap in r²SCAN with a U was up to 1.5 eV too narrow. We have tested no fluoride, whose gap may be several eV too narrow.", "r²SCAN+U+rVV10 can choose the wrong magnetic order, or give one to a crystal that really has none."], "structure": {"cell": {"a": 4.988, "b": 5.497, "c": 8.547, "alpha": 74.42, "beta": 89.86, "gamma": 63.13}, "sites": [["Mn", "1a", 0, 0, 0], ["Sb", "2i", 0.2569, 0.5153, 0.7292], ["F", "2i", 0.0337, 0.2583, 0.4536], ["F", "2i", -0.0037, 0.7292, 0.8657], ["F", "2i", 0.0652, 0.2728, 0.7939], ["F", "2i", 0.4473, 0.7431, 0.7125], ["F", "2i", 0.4737, 0.7334, 0.0646], ["F", "2i", 0.4651, 0.7369, 0.3706]], "relaxed_in": "r²SCAN+U+rVV10 (U = 1.7 eV on Mn)", "starting_structure": "a measured one from the Crystallography Open Database"}, "values": {"infrared_active_lines": 21, "strongest_line_cm-1": 551, "its_intensity_km_per_mol": 407, "total_intensity_km_per_mol": 2808, "highest_polar_longitudinal_frequency_cm-1": 693, "lines": [{"frequency_cm-1": 51, "symmetry": "Ag", "relative_intensity": null, "raman_active": true, "kinetic_energy": "F 64%, Sb 36%", "motion": "shifts SbF₆ groups"}, {"frequency_cm-1": 192, "symmetry": "Au", "relative_intensity": 30, "raman_active": false, "kinetic_energy": "F 57%, Mn 35%"}, {"frequency_cm-1": 209, "symmetry": "Au", "relative_intensity": 43, "raman_active": false, "kinetic_energy": "F 73%, Mn 22%", "motion": "bends SbF₆ groups"}, {"frequency_cm-1": 482, "symmetry": "Au", "relative_intensity": 71, "raman_active": false, "kinetic_energy": "F 97%", "motion": "stretches Sb–F antisymmetrically"}, {"frequency_cm-1": 490, "symmetry": "Au", "relative_intensity": 69, "raman_active": false, "kinetic_energy": "F 97%", "motion": "stretches Sb–F antisymmetrically"}, {"frequency_cm-1": 551, "symmetry": "Au", "relative_intensity": 100, "raman_active": false, "kinetic_energy": "F 91%", "motion": "stretches Sb–F"}, {"frequency_cm-1": 650, "symmetry": "Au", "relative_intensity": 60, "raman_active": false, "kinetic_energy": "F 87%", "motion": "stretches Sb–F"}, {"frequency_cm-1": 654, "symmetry": "Au", "relative_intensity": 69, "raman_active": false, "kinetic_energy": "F 85%", "motion": "stretches Sb–F antisymmetrically"}, {"frequency_cm-1": 666, "symmetry": "Au", "relative_intensity": 66, "raman_active": false, "kinetic_energy": "F 85%", "motion": "stretches Sb–F antisymmetrically"}, {"frequency_cm-1": 681, "symmetry": "Ag", "relative_intensity": null, "raman_active": true, "kinetic_energy": "F 83%, Sb 17%", "motion": "stretches Sb–F antisymmetrically"}], "all_absorbing_lines_cm-1": [57, 65, 68, 150, 154, 157, 180, 192, 209, 242, 247, 249, 277, 291, 300, 482, 490, 551, 650, 654, 666], "their_relative_intensities": [1, 0, 1, 8, 10, 19, 27, 30, 43, 26, 19, 7, 13, 30, 19, 71, 69, 100, 60, 69, 66]}, "ground_state": {"method": "r²SCAN+U+rVV10", "program": "dft", "energy_above_hull_meV_per_atom": 0, "magnetic_order": "antiferromagnetic"}, "notes_on_the_results": {"notes": ["Perturbation theory here doesn't take r²SCAN+U+rVV10 with spin, so the crystal was relaxed again in PBEsol+U, with a U of 3.9 eV on Mn. These results are for that crystal, and the structure that is given is the one from which it began. The new cell is 16.5% larger, and its gap on the k-mesh is 3.55 eV.", "The Born charges, as means over directions and each element's atoms, are 2.47 for Mn, 3.94 for Sb and −0.86 for F.", "In PBEsol+U the crystal relaxed again to a c axis 9% longer than the given structure's. So the given structure's own values may differ.", "The remaining notes are on the crystal's structure and ground state.", "Its volume ends 7% smaller than in the measured structure from which it began. The calculation leaves out thermal and zero-point expansion."]}, "run_times": {"this_property": ["PBEsol+U single point (30 atoms, 24 k-points, spin-polarised): 6 s on 16 vCPUs (AMD EPYC).", "PBEsol+U relaxation, 3 runs (30 atoms, spin-polarised): from 36 s (24 k-points, 2 steps) to 2.4 min (24 k-points, 22 steps) on 16 vCPUs, summing to 4.1 min.", "PBEsol+U single point with band energies, 2 runs (30 atoms, 84 k-points, spin-polarised): 47 s (bands at 14 k-points) and 53 s (bands at 69 k-points) on 16 vCPUs (AMD EPYC).", "PBEsol+U DFPT Γ-point phonons, permittivity and Born charges with their ground state (30 atoms, 24 k-points, spin-polarised): 40 min on 16 vCPUs (AMD EPYC).", "Together these used 12 vCPU-hours."]}}